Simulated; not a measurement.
{"fragment": "CHC(O)CHO", "formula": "C3H2O2", "face": "Cu(111)", "about": "Part of a network of reactions for the thermal atomic layer deposition of Cu on itself. The slab was cut from the crystal at rev-vdW-DF2's lattice (a = 3.608 Å), and is 6.2 Å thick, with its lowest 50% of atoms held. In rev-vdW-DF2's tests of this slab with Cl, CO and an adatom, a finer k-mesh than the energies' moved an energy of adsorption by up to 0.02 eV (1.4%), a wider cell (where the site was the same) by 0.03 eV (2.2%), and more held layers by 0.04 eV (3.0%), where the percentages are of those energies' mean size.", "method": "Plane-wave PAW DFT. rev-vdW-DF2 made the structures and vibrations, from starts that learned potentials proposed, and r²SCAN+rVV10, optB88-vdW and RPBE are single points on those structures. optB88-vdW is close kin to rev-vdW-DF2, so their agreement shows little, and RPBE has no dispersion, so it binds large fragments too weakly. A star marks what is adsorbed. Each fragment is alone in its cell on a clean face, where a film that grows is crowded and rough. Energies are electronic, with no zero-point energy unless they say so. The slab is Cu64, with its lowest 32 atoms held, in a cell of 0.90 nm² by 25 Å, with a dipole correction. Its k-mesh is 2×2 shifted for structures and 4×4 shifted for energies, which are extrapolated from a Gaussian smearing of 0.2 eV. Each energy had a search for lower electronic states. rev-vdW-DF2's also tested for a magnet, and the other methods have spin only where it found one. Free molecules and solids were relaxed in rev-vdW-DF2 too, in cells and meshes of their own, and each method has one cutoff for them and the slab. Atoms count as bonded within 1.22 times the sum of their covalent radii plus 0.1 Å, and hollows of different stacking aren't told apart. Wavenumbers are with the slab held still, so by the reduced mass the stretch of a bond to one of its atoms is too low, by up to about half where that atom is much the lighter.", "search": "The learned potential PET-MAD relaxed 112 starts, which were made by docking it at random sites. It then tried 96 changes to the lowest. Another learned potential relaxed 144 more starts. DFT relaxed 5 of the proposed structures.", "known_errors": ["Against 9 binding energies of H, O and small molecules on Ru, Rh and Ir, derived from measurements, the mean absolute error was 0.33 eV (29% of the mean size) in rev-vdW-DF2, 0.49 (43%) in r²SCAN+rVV10, 0.33 (29%) in optB88-vdW and 0.29 (25%) in RPBE. In rev-vdW-DF2, all of them were too strong. RPBE's error is mostly that of NH₃ and two alkanes, which it binds too weakly or not at all. In rev-vdW-DF2, 7 differences between them of over 0.2 eV (0.61 on average) were 25% off, and 100% had the right sign. So rev-vdW-DF2 missed our pass mark (0.2 eV and 25%, with differences under 50% off and 85% right in sign). Trends between faces are barely tested. No measured case had a halogen, a precursor or a large ligand, or was on Mo or a compound.", "A random 75 early fragments were searched again, about three times as hard and from another seed. In rev-vdW-DF2 that found a state over 0.1 eV lower (3% of a mean formation energy) in 6 of them, by at most 0.8 eV. The larger ones among them had had about 50 to 65 starts on PET-MAD, where later ones have 112."], "first_starts_that_became_something_else_on_PET-MAD": {"OCHCHCO*": 1, "cyclo[C(O)CH(O)CH]*": 1}, "formation_energy_eV": {"reaction": "3 CH4(g) + 2 H2O(g) → CHC(O)CHO* + 7 H2(g)", "rev-vdW-DF2": 5.48, "r²SCAN+rVV10": 5.81, "optB88-vdW": 5.34, "RPBE": 6.69, "range": "1.35 eV, 23% of their mean size (0.47 eV without RPBE)", "signs": "agree"}, "in_rev-vdW-DF2": {"bonded": "C to 3 Cu; O to 1 Cu", "bonds_to_the_slab_Å": {"C1–Cu(s)": [2.03, 2.05, 2.24], "O4–Cu(s)": [1.97]}, "own_bonds_Å": {"C1–H2": 1.11, "C1–C3": 1.41, "C3–O4": 1.29, "C3–C5": 1.52, "C5–H6": 1.12, "C5–O7": 1.21}, "bader_charge_e": -0.83, "bader_charges_e": {"C1": -0.47, "H2": 0.06, "C3": 0.7, "O4": -1.1, "C5": 1.0, "H6": 0.05, "O7": -1.07}, "work_function_eV": {"clean": 5.02, "with_it": 5.46}, "d_band_centre_of_the_bonded_atoms_when_clean_eV": -2.44, "largest_move_of_a_slab_atom_Å": 0.1, "wavenumbers_cm-1": "33 74 89 156 162 222 251 448 513 553 649 775 878 966 1083 1255 1308 1385 1710 2824 2897", "poses_and_their_eV_above_it_on_the_structures_mesh": [["C to 3 Cu; O to 1 Cu", 0.0], ["C to 2 Cu; C to 1 Cu; O to 2 Cu", 0.07], ["C to 2 Cu; C to 1 Cu; O to 2 Cu; O to 1 Cu", 0.08]], "structure_Å": "C1 0.00 0.00 1.51; H2 0.80 0.45 2.13; C3 -1.02 -0.49 2.36; O4 -2.10 -1.11 2.01; C5 -0.88 -0.30 3.86; H6 -1.75 -0.72 4.43; O7 0.06 0.23 4.39; Cu(s) 0.24 -1.37 0.04; Cu(s) -1.08 0.93 0.04; Cu(s) 1.45 0.86 0.04; Cu(s) -2.41 -1.37 0.09"}, "run_times": ["a search for a fragment's poses with the learned potential PET-MAD (71 atoms): 702 s on 16 vCPUs (AMD EPYC).", "relaxations with a learned potential, and not DFT (71 atoms): 25 s on one shared H100.", "rev-vdW-DF2 relaxation of a slab, 6 runs (64 to 71 atoms): 33 to 215 s each on 16 vCPUs (AMD EPYC, Intel Xeon).", "rev-vdW-DF2 single point on a slab, with a search for lower electronic states, 4 runs (64 to 71 atoms): 22 to 372 s each on 16 vCPUs (AMD EPYC).", "r²SCAN+rVV10 single point on a slab, with a search for lower electronic states, 2 runs (64 to 71 atoms): 208 to 210 s each on 16 vCPUs (AMD EPYC).", "optB88-vdW single point on a slab, with a search for lower electronic states, 2 runs (64 to 71 atoms): 73 to 201 s each on 16 vCPUs (Intel Xeon).", "RPBE single point on a slab, with a search for lower electronic states, 2 runs (64 to 71 atoms): 50 to 105 s each on 16 vCPUs (AMD EPYC, Intel Xeon).", "rev-vdW-DF2 force constants of an adsorbate by finite differences in the DFT code, 2 runs (71 atoms): 301 to 409 s each on 16 vCPUs (AMD EPYC, Intel Xeon)."]}